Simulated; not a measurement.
{"material": "amorphous Sn₅₂Zn₄₈ oxide", "nominal_atomic_percent": {"O": 60.32, "Sn": 20.63, "Zn": 19.05}, "how_its_cells_were_made": "The learned potential PET-MAD-S 1.6 cooled 6 melts of about 100 atoms (starting temperature 3300 to 3800 K) at 72 to 220 K/ps, with its pressure corrected to DFT's, to 45% of their starting temperature, and then to 300 K in a few ps. VASP, in r²SCAN+rVV10 without spin, then relaxed each glass's atoms and volume at 0 K. Springs kept the hot anions from pairing. So fast a quench leaves more disorder than a real glass has, and the composition may really crystallise or unmix.", "cell": "Number 2 of 6. One cell's values scatter about the glass's.", "atoms_in_the_cell": {"O": 59, "Sn": 20, "Zn": 19}, "structure": {"method": "A learned potential's quench, last relaxed in r²SCAN+rVV10 by our DFT code.", "cubic_cell_side_angstrom": 10.655, "positions_angstrom": {"O": [[8.69, 3.18, 1.43], [3.75, 9.13, 4.81], [3.66, 8.49, 7.92], [4.4, 1.18, 4.39], [4.01, 5.06, 8.38], [5.68, 7.23, 6.96], [4.64, 3.83, 2.52], [8.84, 9.88, 8.6], [1.21, 8.62, 5.15], [9.14, 9.22, 4.73], [0.85, 3.07, 1.38], [2.06, 3.49, 3.68], [9.35, 2.35, 9.59], [1.02, 3.95, 6.48], [1.23, 9.57, 7.93], [6.62, 10.3, 6.66], [8.72, 0.04, 0.74], [8.3, 7.81, 6.89], [6.66, 0.5, 9.84], [2.59, 1.23, 2.13], [4.15, 6.64, 10.51], [4.19, 7.2, 2.77], [4.08, 1.33, 9.48], [2.05, 1.62, 7.64], [1.52, 6.54, 8.57], [6.61, 3.41, 10.06], [5.92, 8.74, 9.61], [5.18, 10.3, 2.32], [7.88, 0.59, 3.57], [0.01, 6.73, 6.49], [8.7, 6.15, 4.32], [6.88, 6.11, 9.4], [0.04, 0.31, 2.49], [1.11, 4.09, 9.5], [10.06, 8.15, 2.59], [7.46, 4.88, 6.72], [6.07, 2.71, 7.6], [0.46, 9.06, 0.14], [3.95, 3.43, 5.98], [9.36, 5.08, 9.02], [3.29, 9.72, 0.03], [6.15, 1.89, 1.42], [6.91, 5.44, 2.05], [5.7, 5.44, 4.87], [1.03, 6.3, 3.71], [1.4, 1.24, 5.01], [6.38, 8.28, 4.71], [6.83, 2.73, 4.49], [1.74, 6.47, 0.82], [9.66, 5.55, 1.18], [4.14, 0.18, 7.0], [9.89, 3.27, 4.05], [1.32, 0.75, 10.02], [8.89, 7.67, 10.32], [3.42, 3.72, 0.0], [7.4, 8.64, 1.68], [9.32, 1.07, 6.36], [2.31, 9.02, 2.46], [2.92, 6.62, 5.86]], "Sn": [[7.18, 6.63, 5.62], [7.66, 9.36, 10.27], [2.87, 3.29, 1.88], [10.59, 7.29, 0.87], [1.71, 7.83, 7.04], [3.15, 1.62, 5.9], [2.63, 7.59, 4.05], [2.59, 5.49, 9.88], [10.22, 7.47, 4.62], [1.57, 10.4, 1.12], [10.1, 3.88, 0.04], [2.92, 10.4, 8.71], [5.94, 3.77, 5.93], [7.84, 1.85, 0.15], [5.08, 9.02, 6.24], [6.03, 1.29, 3.28], [8.55, 9.83, 6.59], [8.91, 9.81, 2.64], [0.65, 2.06, 3.26], [5.18, 7.03, 8.86]], "Zn": [[7.57, 4.3, 8.6], [5.91, 0.85, 8.05], [5.2, 5.61, 3.06], [4.86, 3.28, 9.13], [4.94, 0.31, 0.38], [8.62, 6.86, 8.52], [6.08, 3.91, 1.18], [3.47, 10.42, 3.35], [7.58, 6.44, 0.6], [5.84, 8.5, 2.88], [2.9, 4.88, 6.69], [8.67, 4.7, 2.84], [0.8, 4.65, 4.69], [2.12, 2.43, 9.47], [8.61, 2.01, 4.85], [0.16, 5.14, 7.75], [0.35, 1.97, 6.66], [10.55, 10.28, 9.27], [3.32, 7.92, 1.03]]}}, "density": {"method": "The volume that VASP's r²SCAN+rVV10 gave after the learned potential's quench.", "known_error": "It was 4% from the measured density (root mean square) in 45 oxide glasses and dense films.", "g_per_cm3": 6.26}, "thermal_conductivity": {"method": "Calculated by the harmonic theory of Allen and Feldman, in r²SCAN+rVV10 without spin, by our plane-wave PAW DFT code. That relaxed the cell's atoms again at its volume, to 0.003 eV/Å, and found its force constants by perturbation theory, at 500 eV and Γ. They were interpolated to 4×4×4 wavevectors, with the long-ranged forces of the Born charges. A mode's diffusivity sums its couplings to the others by the heat flux, and we gave that sum's delta function a Gaussian's standard deviation of 1 meV, which is four spacings of the lower half of the modes. The modes have Bose–Einstein statistics, and the structure is frozen at every temperature. Anharmonicity, the long free paths of sound waves, any electrons' heat and a film's interfaces are left out.", "known_error": "It usually reads low, and it failed its check on films. For about 55 bulk oxide glasses at room temperature, it gave a median 0.8 of the measured value, and 0.65 to 1.1 for eight in ten. About a quarter of those were measured as diffusivities, which we multiplied by our own heat capacities. For 19 oxide and nitride films the median was 0.8 too, but that range was 0.5 to 1.6, and it predicted the changes between one laboratory's films no better than assuming none. In–Zn and In–Ga–Zn oxides read 0.45 to 0.75, and no oxide of Hf or Zr could be checked. Other temperatures are nearly unchecked, and the cold values can be much lower still, as Si₃N₄'s was at 100 K.", "at_300_k_w_per_m_k": 0.815, "along_x_y_and_z_at_300_k_w_per_m_k": [0.791, 0.832, 0.82], "by_temperature_w_per_m_k": {"100 K": 0.459, "150 K": 0.603, "200 K": 0.7, "250 K": 0.768, "300 K": 0.815, "400 K": 0.871, "500 K": 0.902, "600 K": 0.92}}, "dielectric_response": {"method": "Perturbation theory in r²SCAN+rVV10 by our DFT code, on a shifted 2×2×2 mesh, with the ions' part from the harmonic modes at Γ. One soft mode can dominate that part in a cell.", "known_error": "These weren't themselves checked against measurements. In 356 oxide cells both constants were a median 2% above those of a method in VASP, whose static constant erred by about 25% against measured oxides. That one was 1.6 to 1.8 times too high for five of nine films with much La or Zr, and only 0.4 to 0.6 of the four highest measured constants, those of Nb₂O₅, SrTa₂O₆, LaLuO₃ and a bismuth borate.", "electronic_dielectric_constant": 4.25, "static_dielectric_constant": 14.2, "mean_born_charges_e": {"O": -2.06, "Sn": 3.99, "Zn": 2.2}}, "notes_on_the_results": {"remarks": ["1 of the 6 melts showed Bragg peaks at first, and ended amorphous only when cooled again, faster."]}, "run_times": ["r²SCAN+rVV10 relaxation, perturbation theory with a field and Allen–Feldman sums in our DFT code (98 atoms): 665 s on 16 vCPUs (AMD EPYC)."]}